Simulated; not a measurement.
{"material": "amorphous C₃₅Si₃₄N₃₁ at 2.934 g/cm³", "family": "covalent amorphous films", "design": {"base": "C", "second": "Si", "second_percent": 34, "third": "N", "third_percent": 31, "fourth": null, "fourth_percent": 0, "packing": 98}, "nominal_atomic_percent": {"C": 35.0, "N": 31.0, "Si": 34.0}, "method": "One cell of this glass, which learned potentials quenched from the melt and DFT then relaxed. One cell's values scatter about the glass's. Springs hindered gas molecules from forming while it was hot, and where there is Si they also hinder any O from bonding to C or H. The density is an input. So fast a quench leaves far more dangling bonds than a real film has, and the composition may really crystallise or unmix. VASP then calculated the cells in r²SCAN+rVV10 at one k-point, without spin. A cell counts as relaxed if no force is over 0.15 eV/Å. A learned potential proposes how the ions follow a strain or a field, and directions in which it slides are pinned. That can leave one cell's modulus a fifth too high. The moduli are Voigt's averages, an upper bound. Neighbours are counted within 0.4 Å of the sum of their covalent radii but not across four-membered rings, and their means are over the atoms other than hydrogen. The mean bond length averages each kind of bond's median, and leaves out bonds to hydrogen. The formation energy is from the elements' crystals and molecules, whose runs had their own cutoff and k-meshes, with no correction. The electrons' responses are plain r²SCAN's. The spectrum is of independent electrons on a finer mesh, with the empty bands raised by HSE06's shift. The index is at 633 nm, from ε∞ in a finite field, with that spectrum's dispersion. A defect's absorption can pull a cell's index below √ε∞.", "check_against_measurements": {"summary": "Against measurements on deposited films, at their measured densities, this method's mean error, and its root-mean-square error in a change, were: Young's modulus 15% high and 31% (9 cases, and 4 with no value); index 31% high and 76% (10 cases, and 7 with no value); dielectric constant κ 4% low and 23% (13 cases, and 1 with no value). Over amorphous materials of all sorts, they were 1% high and 2% for 50 bond lengths, and 1% high and 13% for 53 coordination numbers. The index did no better than predicting no change. No formation energy or thermal conductivity was compared.", "properties": {"Young's modulus": {"bar": "missed, with an error in a change of 31%, against a bar of 22% and 143% for predicting no change", "least_change_taken_as_resolved": "37%"}, "dielectric constant κ": {"bar": "missed, with an error in a change of 23%, against a bar of 15% and 40% for predicting no change", "least_change_taken_as_resolved": "27%"}, "mean bond length": {"bar": "missed, with an error in a change of 2.7% among films, against a bar of 2% and 22% for predicting no change", "least_change_taken_as_resolved": "4%"}, "mean coordination number": {"bar": "missed, with an error in a change of 13% (15% among films), against a bar of 10% and 69% for predicting no change", "least_change_taken_as_resolved": "17%"}}, "failed": {"refractive index": "an error in a change of 76%, against a bar of 3.5% and 18% for predicting no change"}}, "atoms_in_the_cell": {"C": 34, "N": 30, "Si": 33}, "density_g_per_cm3": 2.934, "youngs_modulus_gpa": 257.11, "mean_coordination": 3.485, "mean_bond_length_angstrom": 1.715, "formation_energy_ev_per_atom": -0.332, "pressure_gpa": -0.245, "bulk_modulus_gpa": 174.011, "shear_modulus_gpa": 102.537, "hse06_gap_between_levels_at_gamma_ev": 1.755, "failures": ["It gave no response to a field. Its ε∞ was very uneven or far too large, as a level in the gap can make it, and is left out."], "structure_from_the_learned_potential": {"cubic_cell_side_angstrom": 9.978, "positions_angstrom": {"C": [[9.788, 5.708, 6.698], [6.706, 7.691, 1.235], [6.621, 6.274, 6.794], [7.017, 5.816, 5.417], [9.567, 9.113, 2.613], [2.732, 9.191, 8.517], [2.33, 4.381, 9.273], [6.171, 4.991, 4.733], [0.697, 8.672, 7.341], [7.368, 9.867, 3.887], [3.23, 0.503, 9.042], [1.567, 3.836, 6.728], [1.768, 0.952, 7.248], [1.481, 5.344, 8.635], [1.812, 9.497, 7.519], [0.451, 4.742, 4.348], [1.995, 8.39, 4.768], [9.552, 8.88, 4.041], [8.354, 0.366, 6.988], [7.182, 5.638, 2.636], [2.632, 1.537, 8.145], [6.632, 6.122, 1.363], [6.587, 1.065, 4.469], [9.547, 5.506, 5.342], [8.375, 5.972, 3.288], [0.896, 5.04, 7.366], [9.007, 0.808, 8.155], [0.6, 8.581, 4.939], [8.32, 5.914, 4.718], [3.307, 5.867, 4.624], [8.623, 9.242, 6.129], [8.356, 9.298, 4.69], [9.93, 8.685, 6.213], [6.399, 4.766, 3.374]], "N": [[8.434, 2.792, 2.871], [7.791, 3.215, 0.252], [7.126, 2.95, 7.114], [2.989, 2.343, 1.617], [0.314, 8.894, 0.146], [9.499, 2.238, 8.152], [9.975, 1.523, 0.906], [0.52, 4.218, 1.563], [9.276, 2.312, 5.495], [5.613, 3.675, 2.905], [3.705, 0.652, 4.0], [4.767, 8.604, 5.675], [5.007, 1.053, 6.821], [2.098, 9.728, 1.967], [5.717, 1.678, 9.162], [3.2, 3.333, 4.369], [7.63, 9.94, 0.517], [1.467, 6.675, 9.116], [4.145, 7.272, 0.232], [4.46, 3.769, 7.286], [5.502, 5.0, 9.347], [3.969, 7.911, 2.775], [8.244, 4.976, 8.729], [1.341, 6.813, 2.278], [4.014, 6.796, 7.446], [3.469, 5.136, 1.809], [5.934, 8.822, 8.369], [8.454, 7.599, 8.743], [1.057, 1.859, 3.507], [4.889, 0.058, 1.19]], "Si": [[2.799, 2.04, 3.401], [5.573, 2.501, 7.594], [0.181, 5.547, 2.705], [4.531, 4.384, 4.201], [8.213, 3.291, 8.443], [2.113, 4.485, 5.088], [7.753, 9.079, 2.177], [3.074, 7.442, 8.898], [3.3, 0.78, 0.902], [4.916, 8.323, 1.386], [7.171, 8.421, 9.545], [0.193, 7.846, 8.82], [9.311, 0.327, 9.867], [7.116, 4.885, 0.024], [6.703, 2.256, 2.921], [9.738, 2.959, 4.022], [5.112, 5.319, 7.691], [0.521, 2.274, 6.736], [0.887, 8.333, 1.646], [4.758, 5.716, 0.752], [9.191, 3.035, 1.303], [0.573, 0.741, 2.326], [7.715, 1.752, 5.955], [4.952, 0.385, 5.232], [2.981, 9.16, 3.468], [2.87, 3.346, 7.935], [6.264, 1.216, 0.774], [2.303, 3.974, 1.053], [8.271, 6.268, 7.659], [5.545, 7.823, 7.003], [3.351, 7.461, 5.624], [4.972, 0.309, 8.389], [2.976, 6.454, 2.868]]}}, "structure_relaxed_by_dft": {"cubic_cell_side_angstrom": 9.978, "positions_angstrom": {"C": [[9.81, 5.724, 6.697], [6.706, 7.689, 1.228], [6.6, 6.261, 6.767], [6.972, 5.79, 5.379], [9.563, 9.087, 2.605], [2.743, 9.194, 8.537], [2.461, 4.473, 9.325], [6.13, 4.97, 4.656], [0.713, 8.645, 7.324], [7.392, 9.868, 3.886], [3.232, 0.522, 9.056], [1.574, 3.841, 6.764], [1.789, 0.949, 7.256], [1.499, 5.371, 8.649], [1.813, 9.498, 7.539], [0.441, 4.723, 4.36], [2.007, 8.392, 4.774], [9.559, 8.836, 4.029], [8.344, 0.351, 6.976], [7.172, 5.641, 2.61], [2.649, 1.546, 8.161], [6.632, 6.128, 1.345], [6.591, 1.068, 4.468], [9.545, 5.491, 5.363], [8.352, 5.969, 3.302], [0.913, 5.045, 7.423], [8.98, 0.805, 8.153], [0.608, 8.577, 4.916], [8.284, 5.875, 4.729], [3.291, 5.885, 4.656], [8.627, 9.231, 6.127], [8.368, 9.276, 4.68], [9.94, 8.689, 6.203], [6.411, 4.734, 3.324]], "N": [[8.448, 2.78, 2.868], [7.788, 3.219, 0.262], [7.131, 2.954, 7.113], [2.983, 2.344, 1.634], [0.299, 8.902, 0.14], [9.497, 2.245, 8.158], [9.967, 1.525, 0.911], [0.521, 4.211, 1.575], [9.297, 2.315, 5.507], [5.65, 3.644, 2.8], [3.703, 0.67, 4.012], [4.78, 8.613, 5.678], [5.016, 1.051, 6.831], [2.095, 9.722, 1.969], [5.722, 1.687, 9.167], [3.181, 3.357, 4.332], [7.631, 9.942, 0.521], [1.443, 6.696, 9.154], [4.121, 7.244, 0.263], [4.468, 3.761, 7.262], [5.525, 5.036, 9.306], [3.969, 7.933, 2.797], [8.252, 4.975, 8.72], [1.326, 6.806, 2.275], [4.001, 6.808, 7.437], [3.532, 5.108, 1.987], [5.921, 8.815, 8.382], [8.438, 7.596, 8.733], [1.048, 1.832, 3.507], [4.887, 0.057, 1.186]], "Si": [[2.784, 2.035, 3.41], [5.584, 2.503, 7.59], [0.171, 5.541, 2.721], [4.443, 4.452, 3.958], [8.22, 3.293, 8.45], [2.117, 4.487, 5.114], [7.751, 9.055, 2.182], [3.062, 7.442, 8.92], [3.295, 0.785, 0.913], [4.91, 8.319, 1.399], [7.166, 8.431, 9.552], [0.179, 7.856, 8.812], [9.313, 0.341, 9.845], [7.119, 4.902, 0.009], [6.73, 2.24, 2.905], [9.749, 2.949, 4.027], [5.104, 5.314, 7.654], [0.539, 2.277, 6.76], [0.877, 8.323, 1.63], [4.71, 5.668, 0.723], [9.196, 3.031, 1.302], [0.54, 0.721, 2.33], [7.731, 1.757, 5.951], [4.962, 0.39, 5.237], [2.98, 9.183, 3.483], [2.894, 3.373, 7.963], [6.279, 1.211, 0.764], [2.308, 3.975, 1.082], [8.264, 6.26, 7.638], [5.547, 7.826, 7.0], [3.357, 7.463, 5.635], [4.961, 0.31, 8.401], [2.938, 6.513, 2.939]]}}, "run_times": ["melt and quenches on learned NEPs in LAMMPS, and an anneal on PET-MAD-S 1.6, 6 runs (97 to 103 atoms): 3,678 to 5,782 s each on 4 vCPUs (AMD EPYC).", "r²SCAN+rVV10 relaxation in VASP, 5 runs (97 to 103 atoms): 278 to 6,957 s each on 16 vCPUs (AMD EPYC, Intel Xeon).", "r²SCAN response to a field in VASP, 3 runs (97 to 103 atoms): 747 to 3,197 s each on 16 vCPUs (AMD EPYC, Intel Xeon).", "r²SCAN+rVV10 force constants in VASP, 3 runs (97 to 103 atoms): 873 to 1,123 s each on 16 vCPUs (AMD EPYC).", "r²SCAN+rVV10 elastic constants in VASP, 5 runs (97 to 103 atoms): 711 to 1,018 s each on 16 vCPUs (AMD EPYC, Intel Xeon).", "HSE06 levels in VASP, 3 runs (97 to 103 atoms): 72 to 930 s each on 16 vCPUs (AMD EPYC, Intel Xeon).", "r²SCAN optical spectrum in VASP, 3 runs (97 to 103 atoms): 380 to 547 s each on 16 vCPUs (AMD EPYC, Intel Xeon)."]}